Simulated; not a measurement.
{"formula": "Ba2Mn(BO3)2", "space_group": "C2/m", "property": "band gap", "method": {"name": "HSE06, without phonons or spin–orbit coupling", "program": "dft", "known_error": "We have no test on such salts of divalent manganese, and in our tests on ten ionic halides without moments, to which it gave 4 to 6 eV, HSE06 was 1.1 to 2.6 eV narrower than the measured band gap."}, "notes": ["Whether the gap is direct is judged in the zone of the magnetic cell, which is twice as large as the crystal's primitive cell and folds its bands.", "Excitations within a partly filled d shell can absorb light far below this gap.", "The remaining notes are on the crystal's structure and ground state.", "r²SCAN+U can choose the wrong magnetic order, or give one to a crystal that really has none."], "structure": {"cell": {"a": 9.514, "b": 5.352, "c": 6.391, "beta": 118.4}, "sites": [["Ba", "4i", 0.215, 0, 0.6805], ["Mn", "2a", 0, 0, 0], ["B", "4i", 0.4284, 0, 0.2355], ["O", "4i", 0.271, 0, 0.1888], ["O", "8j", 0.0078, 0.2764, 0.2555]], "relaxed_in": "r²SCAN+U (U = 1.7 eV on Mn)", "starting_structure": "a calculated one from the Open Quantum Materials Database"}, "values": {"band_gap_eV": 5.23, "gap_type": "direct", "least_direct_gap_eV": 5.23, "sizes_of_the_largest_moments_within_atomic_spheres_μB": {"Mn": 4.28}}, "ground_state": {"method": "r²SCAN+U", "program": "dft", "energy_above_hull_meV_per_atom": 0, "band_gap_eV": 4.33, "magnetic_order": "antiferromagnetic"}, "run_times": {"this_property": ["HSE06 single point with band energies (22 atoms, 18 k-points, bands at 6 k-points, spin-polarised): 35 s on 16 vCPUs (AMD EPYC)."]}}